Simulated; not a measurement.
{"formula": "Hg2AsCl2", "space_group": "C2/m", "property": "Bader charges", "method": {"name": "r²SCAN+rVV10, with Bader's analysis of the density", "program": "our DFT code", "known_error": "In our tests on over 100 crystals, our DFT code's and VASP's mean charges of an element differed by 0.01 e in the median, and by about 0.3 e at most, in perchlorates, where our DFT code's match a calculation with all the electrons."}, "notes": ["Sites are numbered by element in the order of the structure's list, and are given only where an element's atoms differ by 0.05 e or more.", "A Bader charge is not an oxidation state: in a salt it's usually smaller, and in an alloy it also counts how the atoms share the space.", "Our own script averages the atoms' charges, and gives any maximum of the density on a bond between two like atoms of a non-metal or metalloid to those atoms.", "The values leave out spin–orbit coupling.", "The remaining notes are on the crystal's structure and ground state.", "The gap in r²SCAN+rVV10 is typically 20 to 30% too narrow, by our tests."], "values": {"mean_charges_e": {"Hg": 0.53, "As": 0.08, "Cl": -0.57}, "charges_of_unlike_sites_e": {"Hg1": 0.67, "Hg2": 0.64, "Hg3": 0.41, "Cl1": -0.56, "Cl2": -0.53, "Cl3": -0.61}, "mean_basin_volumes_Å3": {"Hg": 24.9, "As": 22.2, "Cl": 27.4}}, "structure": {"cell": {"a": 14.029, "b": 8.231, "c": 8.862, "beta": 97.2}, "sites": [["Hg", "4i", 0.2185, 0, 0.4793], ["Hg", "4i", 0.2775, 0, 0.9583], ["Hg", "8j", 0.0183, 0.247, 0.7561], ["As", "4i", 0.0423, 0, 0.3898], ["As", "4i", 0.4442, 0, 0.0919], ["Cl", "4i", 0.1103, 0, 0.0148], ["Cl", "4i", 0.3913, 0, 0.5198], ["Cl", "8j", 0.2313, 0.2247, 0.7389]], "relaxed_in": "r²SCAN+rVV10", "starting_structure": "a measured one from the Crystallography Open Database"}, "ground_state": {"method": "r²SCAN+rVV10", "program": "our DFT code", "energy_above_hull_meV_per_atom": 0, "magnetic_order": "none"}, "run_times": {"this_property": ["Our DFT code, r²SCAN+rVV10 single point with Bader charges (20 atoms, 72 k-points): 25 s on 16 vCPUs (AMD EPYC)."]}}